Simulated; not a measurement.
{"formula": "Ti8PdSn2", "space_group": "C2/m", "property": "relaxed structure and formation energy", "method": {"name": "r²SCAN", "program": "dft", "known_error": "On alloys and other crystals with few anions or none in our tests, it missed measured formation enthalpies by 0.05 eV per atom and volumes by 1.5% on average. Its competing phases and elements may have used any of our builds. Put on one zero, their energies agreed within 0.13 meV per atom in nine of ten, but about one magnetic run in fifty ended in another state."}, "notes": ["A learned potential took the relaxation's first steps, and DFT finished it. No distortion of lower symmetry was looked for, except any that an order of spins or orbitals brings, so the crystal may be unstable against one.", "The values with spin–orbit coupling rest on a further run, with no atom moved and the spins started along c. All the others leave it out.", "The hull is built from a list of measured and predicted phases of these elements, in the same method. Most of those were relaxed by a learned potential and then loosely by DFT, which in a few left the potential's cell as it was.", "In our tests the cohesive energies of 22 transition metals missed by 0.4 eV per atom on average, and a compound carries its elements' errors in proportion.", "The states at the Fermi level are averaged over about 0.1 eV.", "A label such as Ti1 counts that element's sites, in the structure's order.", "The formation energy is relative to ω-Ti (lower in r²SCAN than its usual form), fcc Pd (ferromagnetic in r²SCAN, unlike the real metal; the moments lower that metal by about 10 meV per Pd atom) and grey Sn.", "Our list of phases has no other structure of this formula, so none was compared.", "r²SCAN puts grey tin, the reference for Sn, about 0.1 eV per atom too far below white tin, the metal (against the real difference in Mehl et al., arXiv:2010.07168). So a metal's formation energy can be about 0.1 eV too high for each Sn atom, as our fit to measured intermetallics also finds, with a wide scatter. That changes its energy above the hull only where elemental Sn is a competing phase.", "r²SCAN can give a metal moments that are too large, or that the real one lacks, and can choose the wrong order."], "caution": "Some of these results are doubtful; see the notes after them.", "structure": {"cell": {"a": 15.427, "b": 4.663, "c": 5.407, "beta": 91.94}, "sites": [["Ti", "4i", 0.0852, 0, 0.5596], ["Ti", "4i", 0.1654, 0, 0.119], ["Ti", "4i", 0.2672, 0, 0.6602], ["Ti", "4i", 0.4559, 0, 0.7196], ["Pd", "2a", 0, 0, 0], ["Sn", "4i", 0.3511, 0, 0.19]], "relaxed_in": "r²SCAN", "before_relaxation": {"source": "a calculated one from the Alexandria database", "space_group": "C2/m", "cell": {"a": 15.329, "b": 4.74, "c": 5.326, "beta": 93.11}, "sites": [["Ti", "4i", 0.0827, 0, 0.5642], ["Ti", "4i", 0.1648, 0, 0.122], ["Ti", "4i", 0.2638, 0, 0.6542], ["Ti", "4i", 0.4535, 0, 0.7198], ["Pd", "2a", 0, 0, 0], ["Sn", "4i", 0.3508, 0, 0.1898]]}}, "values": {"formation_energy_eV_per_atom": -0.31, "energy_above_hull_meV_per_atom": 64, "cohesive_energy_eV_per_atom": 4.68, "band_gap_eV": 0.0, "states_at_fermi_level_per_eV_per_atom": 0.86, "unenhanced_sommerfeld_coefficient_mJ_per_K2_per_mol_of_atoms": 2.02, "density_g_per_cm3": 6.21, "volume_Å3_per_atom": 17.67, "magnetic_order": "antiferromagnetic", "kind_of_order_is_decided_in_this_method": true, "net_moment_μB_per_formula_unit": 0.0, "formation_energy_with_spin_orbit_eV_per_atom": -0.309, "band_gap_with_spin_orbit_eV": 0.0, "states_at_fermi_level_with_spin_orbit_per_eV_per_atom": 0.86, "dimensions_of_bonding": 3, "is_polar": false, "nearest_neighbours_Å": {"Ti–Pd": 2.61, "Ti–Ti": 2.69, "Ti–Sn": 2.85}, "neighbours": {"Ti1": "10 Ti (5 at 2.69 to 2.84 and 5 at 3.21 to 3.50 Å), 2 Pd at 2.76 and 3.26 Å and 2 Sn at 2.85 Å", "Ti2": "1 Pd at 2.61 Å, 8 Ti at 2.72 to 3.27 Å and 3 Sn (2 at 2.87 and 1 at 2.88 Å)", "Ti3": "10 Ti at 2.80 to 3.50 Å and 4 Sn (1 at 2.89, 2 at 3.09 and 1 at 3.10 Å)", "Ti4": "9 Ti at 2.78 to 3.28 Å, 2 Pd at 2.85 Å and 3 Sn (1 at 3.00, 1 at 3.06 and 1 at 3.24 Å)", "Pd": "10 Ti (8 at 2.61 to 2.85 and 2 at 3.26 Å)", "Sn": "12 Ti at 2.85 to 3.24 Å"}, "shortest_distances_of_other_pairs_Å": {"Pd–Sn": 3.45}, "lowest_mixture_of_other_formulas": [{"formula": "Ti3Sn", "space_group": "Pm-3n", "share_of_atoms": 0.727, "formation_energy_eV_per_atom": -0.344, "structure_is_by_analogy": true}, {"formula": "Ti2Pd", "space_group": "I4/mmm", "share_of_atoms": 0.273, "formation_energy_eV_per_atom": -0.453, "structure_is_from": "the Materials Project"}], "energy_above_that_mixture_meV_per_atom": 64}, "notes_on_the_results": {"notes": ["Against the structure on which the magnetic orders were first compared, the lowest one's relaxation strains the crystal by up to 1.4% and shifts atoms by up to 0.06 Å."]}, "run_times": {"relaxation_and_ground_state": ["The learned potential PET-MAD, first guess at the structure, which DFT may not use (11 atoms): 12 s on 4 vCPUs (Intel Xeon).", "r²SCAN single point (11 atoms, 60 k-points, spin-polarised): 85 s on 4 vCPUs (AMD EPYC).", "r²SCAN single point, 2 runs (22 atoms, spin-polarised, light settings): 5.0 min (100 k-points) and 5.9 min (96 k-points) on 16 vCPUs (AMD EPYC).", "r²SCAN relaxation, 3 runs (spin-polarised): from 43 s (22 atoms, 96 k-points, 7 steps) to 57 s (11 atoms, 192 k-points, 9 steps) on 16 vCPUs, summing to 2.4 min.", "r²SCAN single point (11 atoms, 192 k-points, light settings): 11 s on 4 vCPUs (AMD EPYC).", "r²SCAN single point, 48 runs (spin-polarised): from 8 s (11 atoms, 192 k-points, light settings) to 4.8 min (22 atoms, 96 k-points, light settings) on 16 vCPUs, summing to 33 min.", "r²SCAN single point with band energies (11 atoms, 480 k-points, bands at 314 k-points, spin-polarised): 59 s on 16 vCPUs (AMD EPYC).", "r²SCAN single point with density of states (11 atoms, 120 k-points, 960-point k-mesh for the density of states, spin-polarised): 39 s on 16 vCPUs (AMD EPYC).", "r²SCAN+SOC single point with density of states (11 atoms, 120 k-points, 960-point k-mesh for the density of states): 2.4 min on 16 vCPUs (AMD EPYC).", "Together these used 14 vCPU-hours."]}}